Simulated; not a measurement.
{"formula": "CaGa2Br4", "space_group": "C2/m", "property": "orbital make-up of the electronic states", "method": {"name": "r²SCAN+rVV10, with Löwdin's projections of the states", "program": "our DFT code", "known_error": "In our tests on 61 crystals, our DFT code and VASP agreed within 0.05 eV on a centre and 1 point on a share nine times in ten, but another choice of orbitals often changes a share by 10 to 60% of itself, and typically moves a centre by 0.1 eV, or by 0.3 for an early metal's d and 0.7 for a metal's p."}, "notes": ["Our DFT code projects the states on free atoms' orbitals, made orthogonal by Löwdin's method, and our own script averages over energy, so counts and shares are approximate.", "A shell's centre is the mean energy of the middle 80% of its filled states, over all its element's atoms, and its marks are the means around their 10% and 90% points. Its count includes its share of the bonds, so a formally empty shell has one too.", "Energies are from the valence-band top, and states are counted down to −17 eV. A shell may have gaps between its marks, so its centre is a mean and needn't be a level. Weight in a distant band can pull a mark far out, and the centre too.", "The shares of the highest filled and the lowest empty state are means over any states that are degenerate with them. Those within 0.3 eV can differ, since a flatter band nearby can outweigh that state.", "The rest of the states lies in shells that aren't named, such as most elements' outer s, or in no orbital, as between the atoms. Most metals' empty p shells aren't projected on, so their neighbours' counts and shares take in part of that weight.", "The empty d shell of Ca is projected on for the shares, and not for the counts.", "The d shell of Ca is wide enough to take in part of the neighbours' states, so its weight in the filled states can be too high.", "These states are calculated without spin–orbit coupling, which would split Br 4p.", "The remaining notes are on the crystal's structure and ground state.", "The gap of a halide in r²SCAN+rVV10 is typically 25 to 35% too narrow, by our tests."], "caution": "The crystal's structure or ground state is in some doubt; see the notes after the results.", "structure": {"cell": {"a": 12.134, "b": 4.252, "c": 9.62, "beta": 123.83}, "sites": [["Ca", "2a", 0, 0, 0], ["Ga", "4i", 0.3506, 0, 0.3991], ["Br", "4i", 0.0912, 0, 0.3532], ["Br", "4i", 0.3094, 0, -0.1051]], "relaxed_in": "r²SCAN+rVV10", "starting_structure": "a calculated one from the Alexandria database"}, "values": {"filled_shells": {"Ga 4s": {"electrons_per_atom": 1.8, "centre_eV": -3.31, "lower_mark_eV": -5.6, "upper_mark_eV": -0.4}, "Ga 4p": {"electrons_per_atom": 1.0, "centre_eV": null, "lower_mark_eV": null, "upper_mark_eV": -1.4}, "Br 4p": {"electrons_per_atom": 5.5, "centre_eV": -2.39, "lower_mark_eV": -4.0, "upper_mark_eV": -1.1}}, "shares_within_0.3_eV_of_the_valence_band_top_percent": {"Ga 4s": 48, "Br 4p": 46, "Ca 3d": 2, "Ga 4p": 2, "the rest": 2}, "shares_within_0.3_eV_of_the_conduction_band_bottom_percent": {"Ga 4p": 67, "Ga 4s": 11, "Br 4p": 8, "Ca 3d": 5, "the rest": 9}, "shares_of_the_highest_filled_state_percent": {"Br 4p": 49, "Ga 4s": 47, "Ga 4p": 2, "the rest": 2}, "shares_of_the_lowest_empty_state_percent": {"Ga 4p": 63, "Ga 4s": 11, "Ca 3d": 11, "Br 4p": 7, "the rest": 8}}, "ground_state": {"method": "r²SCAN+rVV10", "program": "our DFT code", "energy_above_hull_meV_per_atom": 103, "magnetic_order": "none"}, "notes_on_the_results": {"notes": ["Part of Ga 4p lies far down, among the s bands, which pull its lower mark down to −14.7 eV, and can pull its centre too, which comes out at −4.40 eV, so neither is given as a value.", "The remaining notes are on the crystal's structure and ground state.", "The crystal's relaxation moved far from the starting structure."]}, "run_times": {"this_property": ["Our DFT code, r²SCAN+rVV10 single point with density of states, 2 runs (7 atoms, 7×7×7 k-mesh, 14×14×14 k-mesh for the density of states): 45 to 54 s each on 16 vCPUs (Intel Xeon).", "Of these, the runs added for the analysis of the shells (methods run: r²SCAN+rVV10) used 12 vCPU-minutes.", "Of these, the runs added for the analysis of the band edges (methods run: r²SCAN+rVV10) used 14 vCPU-minutes.", "A calculation may also rest on runs that weren't added for it."]}}